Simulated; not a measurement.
{"formula": "CuN3", "space_group": "I4_1/amd", "property": "relaxed structure and ground state", "method": {"name": "r²SCAN", "program": "dft", "in_general": "The crystal is relaxed with density functional theory in a plane-wave PAW code, using r²SCAN, a meta-GGA functional, with spin. DFT starts from a learned potential's guess (PET-MAD or PET-OMat) where that lies near the starting structure, and from the starting structure too where the guess goes far. A few collinear magnetic orders are tried wherever a moment survives, and the relaxation keeps the starting symmetry unless such an order lowers it. All this is at 0 K, for perfectly ordered crystals, without zero-point energy, spin–orbit coupling, a Hubbard U or long-range dispersion forces.", "caveats": ["r²SCAN makes azides too stable beside N₂. In our tests without dispersion, 11 metal azides all came out below their measured formation enthalpies (Gray and Waddington, 1956, Proc. R. Soc. Lond. A 235, 106), by 0.5 to 1.1 eV for each N₃ group. So an azide can seem stable though the real one would release energy by giving off N₂."]}, "notes": ["r²SCAN makes azides too stable beside N₂. In our tests without dispersion, 11 metal azides all came out below their measured formation enthalpies (Gray and Waddington, 1956, Proc. R. Soc. Lond. A 235, 106), by 0.5 to 1.1 eV for each N₃ group. So an azide can seem stable though the real one would release energy by giving off N₂."], "values": {"volume_Å3_per_atom": 12.61, "density_g_per_cm3": 3.48, "formation_energy_eV_per_atom": 0.603, "cohesive_energy_eV_per_atom": 3.96, "band_gap_eV": 1.38, "least_direct_gap_eV": 1.38, "magnetic_order": "none"}, "structure": {"origin_choice": 2, "cell": {"a": 8.355, "c": 5.779}, "sites": [["Cu", "8c", 0, 0, 0], ["N", "8d", 0, 0, 0.5], ["N", "16h", 0, 0.0562, 0.6864]], "relaxed_in": "r²SCAN", "starting_structure": "a measured one from the Crystallography Open Database", "before_relaxation": {"space_group": "I4_1/a", "origin_choice": 2, "cell": {"a": 8.653, "c": 5.594}, "sites": [["Cu", "8c", 0, 0, 0], ["N", "8d", 0, 0, 0.5], ["N", "16f", 0.077, 0.077, 0.375]]}}, "measured": ["The calculation began from the structure of COD 2310148 (Wilsdorf, Acta Crystallographica, 1948, doi:10.1107/S0365110X48000314)."], "notes_on_the_results": {"notes": ["Relaxed CuN₃: space group I4_1/amd, 16 atoms in the primitive cell, 12.61 Å³ per atom, 3.48 g/cm³", "The crystal began in space group I4_1/a with 16 atoms in the primitive cell, and ended within 0.03 Å of this higher symmetry.", "Neighbours: Cu has 6 N (2 at 1.87 and 4 at 2.67 Å, the nearest two 180° apart) [2 more N at 2.89 Å]. N1 has 2 N at 1.17 Å (180° apart). N2 has 1 N at 1.17 Å and 3 Cu (1 at 1.87 and 2 at 2.67 Å). The shortest Cu–Cu distance is 3.29 Å.", "The strongest bonds, judged by their lengths, form chains, and the shortest contact between those is Cu–N at 2.67 Å.", "DFT ends in this structure both from the starting structure and from a learned potential's guess.", "Formation energy: 0.603 eV per atom, from fcc Cu (space group Fm-3m) and N₂ molecules.", "Magnetism: no moments survive from a start with parallel spins.", "Band gap (r²SCAN): 1.38 eV, direct, at Γ."]}, "run_times": {"this_calculation": ["The learned potential PET-MAD, first guess at the structure, which DFT may not use (16 atoms): 13 s on 4 vCPUs (Intel Xeon).", "r²SCAN single point, 2 runs (16 atoms, 45 k-points, spin-polarised): 13 to 22 s each on 4 vCPUs.", "r²SCAN relaxation, 3 runs (16 atoms): from 33 s (32 k-points, 9 steps) to 39 s (45 k-points, 11 steps) on 4 vCPUs (AMD EPYC), summing to 1.8 min.", "r²SCAN relaxation (16 atoms, 256 k-points, 2 steps): 6 s on 16 vCPUs (AMD EPYC).", "r²SCAN single point with band energies, 2 runs (16 atoms, 45 k-points): 6 s (bands at 3 k-points) and 7 s (bands at 36 k-points) on 4 vCPUs.", "Together these used 13 vCPU-minutes."]}}